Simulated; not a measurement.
{"formula": "Li2PaS3", "space_group": "C2/m", "property": "magnetic ground state among collinear orders", "method": {"name": "r²SCAN", "program": "dft", "known_error": "On compounds of Ce, Yb and the actinides in our tests, it told rightly whether a magnet has a net moment or is an antiferromagnet in 29 of 41, and gave moments to 30 of 43 that have no magnetic order. Its competing phases and elements may have used any of our builds. Put on one zero, their energies agreed within 0.13 meV per atom in nine of ten, but about one magnetic run in fifty ended in another state."}, "notes": ["The moments are spins alone, and a site's is that within a sphere whose radius is about 0.4 of its atom's shortest bond.", "The values with spin–orbit coupling rest on a further run, with no atom moved and the spins started along c. All the others leave it out.", "Few compounds of Pa have been made, so a missing competing phase is likelier than usual.", "A partly filled 5f shell has several states in r²SCAN, and a calculation can end in one that is up to 0.1 eV per atom above the lowest, with another gap and another ranking of the magnetic orders.", "The moments on protactinium are the spins alone, without the orbital moment, which opposes the spin and is usually as large or larger. The real moments on protactinium, and their order, may be quite different, or they may vanish.", "The fillings of the 5f orbitals in these states weren't compared, so some of the difference between them may not be a coupling of the spins.", "r²SCAN puts the filled 5f levels of protactinium too high and the empty ones too low, so the real gap may be much wider than r²SCAN's.", "With spin–orbit coupling a gap in r²SCAN is usually too narrow, so it needn't be nearer the real one than the gap without."], "caution": "Some of these results are doubtful; see the notes after them.", "structure": {"cell": {"a": 6.821, "b": 11.793, "c": 6.573, "beta": 110.36}, "sites": [["Li", "2a", 0, 0, 0], ["Li", "2d", 0, 0.5, 0.5], ["Li", "4g", 0, 0.3349, 0], ["Pa", "4h", 0, 0.1667, 0.5], ["S", "4i", 0.2443, 0, 0.7543], ["S", "8j", 0.2469, 0.1695, 0.2507]], "relaxed_in": "r²SCAN", "starting_structure": "a guess, made by putting other elements into another crystal's structure, and relaxing or resizing it with learned potentials"}, "values": {"magnetic_order": "antiferromagnetic", "kind_of_order_is_decided_in_this_method": true, "net_moment_μB_per_formula_unit": 0.0, "site_moments_μB": {"Pa": [0.91, -0.91]}, "with_spin_orbit": {"sizes_of_spin_moments_μB": {"Pa": 0.82}}, "without_it_on_the_same_k_points": {"sizes_of_spin_moments_μB": {"Pa": 0.91}}, "list_of_orders": [{"order": "the ground state's order (spins opposed in all of the Pa–Pa pairs at 3.81 Å, all at 4.01 Å and half at 6.57 Å)", "energy_meV_per_magnetic_atom": -8.2}, {"order": "spins opposed in all of the Pa–Pa pairs at 3.81 Å, none at 4.01 Å and half at 6.57 Å", "energy_meV_per_magnetic_atom": -6.4}, {"order": "spins opposed in half of the Pa–Pa pairs at 3.81 Å, all at 4.01 Å and 1/4 at 6.57 Å", "energy_meV_per_magnetic_atom": -6.0}, {"order": "spins opposed in half of the Pa–Pa pairs at 3.81 Å, all at 4.01 Å and 3/4 at 6.57 Å", "energy_meV_per_magnetic_atom": -5.5}, {"order": "parallel spins", "energy_meV_per_magnetic_atom": 0}]}, "ground_state": {"method": "r²SCAN", "program": "dft", "energy_above_hull_meV_per_atom": 0}, "notes_on_the_results": {"notes": ["By their coarse meshes of k-points, the list's energies can be several meV off.", "Spins are opposed in all of the Pa–Pa pairs at 3.93 Å. The spins form alternating (010) layers, 2.0 to 3.9 Å apart.", "This is the lowest state found from 13 collinear starts. The list's distances and energies, per Pa, are from rougher runs with fewer k-points, on the structure relaxed from parallel spins. With the two compared states relaxed and with the full k-points, this state lies 54 meV per Pa below parallel spins. The list leaves out further states, from −0.2 up.", "This order ends lower than in the list, after a relaxation that strains the crystal by up to 2.5% and shifts atoms by up to 0.06 Å."]}}